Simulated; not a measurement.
{"formula": "MgH2", "space_group": "P4_2/mnm", "property": "relaxed structure and ground state", "method": {"name": "rVV10", "program": "VASP 6.6.1", "in_general": "The crystal is relaxed with density functional theory in VASP, a plane-wave PAW code, using rVV10, a nonlocal van der Waals functional, with spin. DFT starts from a learned potential's guess (PET-MAD or PET-OMat) where that lies near the starting structure, and from the starting structure too where the guess goes far. A few collinear magnetic orders are tried wherever a moment survives, and the relaxation keeps the starting symmetry unless such an order lowers it. All this is at 0 K, for perfectly ordered crystals, without zero-point energy, spin–orbit coupling or a Hubbard U. VASP gives the energies, forces and stresses, and our own optimiser moves the atoms and the cell, with the stress corrected for the finite cutoff."}, "structure": {"cell": {"a": 4.506, "c": 3}, "sites": [["Mg", "2a", 0, 0, 0], ["H", "4f", 0.3041, 0.3041, 0]], "relaxed_in": "rVV10", "starting_structure": "a measured one from the Crystallography Open Database", "before_relaxation": {"space_group": "P4_2/mnm", "cell": {"a": 4.517, "c": 3.021}, "sites": [["Mg", "2a", 0, 0, 0], ["H", "4f", 0.306, 0.306, 0]]}}, "values": {"volume_Å3_per_atom": 10.15, "density_g_per_cm3": 1.43, "formation_energy_eV_per_atom": -0.269, "band_gap_eV": 3.87, "least_direct_gap_eV": 4.69, "magnetic_order": "none"}, "measured": ["Measured at an unlisted temperature: a = 4.517 Å and c = 3.021 Å (Ellinger et al., Journal of the American Chemical Society 77, 2647, 1955; COD 4124639). The relaxed volume is 1.2% smaller. In the measured cell, the relaxed fractional coordinates put every atom within 0.02 Å of its measured place."], "notes_on_the_results": {"notes": ["Relaxed MgH₂: space group P4_2/mnm, 6 atoms in the primitive cell, 10.15 Å³ per atom, 1.43 g/cm³", "Neighbours: Mg has 6 H (2 at 1.94 and 4 at 1.95 Å) [MgH₆ octahedron, angles 80 to 100°]. H has 3 Mg (1 at 1.94 and 2 at 1.95 Å). The shortest Mg–Mg distance is 3.00 Å.", "Formation energy: −0.269 eV per atom, from hcp Mg (space group P6_3/mmc) and H₂ molecules.", "Magnetism: no moments survive from a start with parallel spins.", "Band gap (rVV10): 3.87 eV, indirect, from a point near k = (0.17, 0.17, 0.09) to a point near k = (0.4, 0.4, 0.5). The least direct gap is 4.69 eV, at a point near k = (0.35, 0.35, 0.5). Here k is in the reciprocal axes of the conventional cell."]}, "run_times": {"this_calculation": ["VASP, rVV10 single point, 2 runs (6 atoms): 12 s (72 k-points, spin-polarised, light settings) and 12 s (300 k-points) on 16 vCPUs.", "The learned potential PET-OMat, finite-difference Hessian to precondition DFT's relaxation (6 atoms): 17 s on 4 vCPUs (Intel Xeon).", "VASP, rVV10 relaxation (6 atoms, 72 k-points, 3 steps): 19 s on 16 vCPUs (AMD EPYC).", "VASP, rVV10 single point with band energies (6 atoms, 144 k-points, bands at 152 k-points): 31 s on 16 vCPUs (AMD EPYC).", "Together these used 21 vCPU-minutes."]}}